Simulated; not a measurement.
{"formula": "Ca2Ge3O8", "space_group": "C2/m", "property": "point defect", "of": {"defect": "O vacancy", "site": ["O", "8j", 0.0983, 0.2205, 0.8899]}, "method": {"name": "DD-RSH-CAM supercell at one k-point, with the atoms held where r²SCAN left them after a search in PBEsol, and corrected for its size", "program": "VASP 6.6.1, with our DFT code for the band gap and the permittivities, and pydefect 0.10.1 for the correction", "known_error": "Seven anion vacancies' levels were 0.2 eV from measured ones on average."}, "notes": ["Charges from +2 to 0 were calculated, in a supercell of 78 atoms whose images lie 9.8 Å apart. There, at one mean-value k-point, away from Γ, VASP relaxed nine defect structures with PBEsol, and then, with r²SCAN, the best at each charge that the defect held. A relaxation stops, often at its first step in the second functional, once it is predicted to gain under 4 meV more in the first or 8 meV in the second, and that gain is counted. One that runs out of steps may have up to 50 meV left. The size correction (after Kumagai and Oba) uses a static permittivity of 8.2 to 12.4 by axis. Of three sites it is on the one that is lowest at a charge of +2, by 0.17 and 0.44 eV in PBEsol. Its other charges were started only there, and on another site its levels may differ.", "In our tests on nine oxides of Zn, Cd or main-group metals, DD-RSH-CAM's gap was always wider than the measured one, by 0.7 eV on average. So this gap may be too wide, and levels may lie nearer one edge or both than is given.", "The remaining notes are on the crystal's structure and ground state.", "The gap in r²SCAN is typically 20 to 30% too narrow, by our tests."], "caution": "Some of these results are doubtful; see the notes after them.", "values": {"host_band_gap_eV": 6.86, "stable_charges": [2, 0], "further_charges_may_be_stable": true, "transition_levels": [{"charges": "+2/0", "above_valence_band_eV": 4.29, "below_conduction_band_eV": 2.57}]}, "structure": {"cell": {"a": 11.143, "b": 5.88, "c": 4.92, "beta": 110.17}, "sites": [["Ca", "4i", 0.2771, 0, 0.8354], ["Ge", "2a", 0, 0, 0], ["Ge", "4h", 0, 0.2642, 0.5], ["O", "4i", 0.0972, 0, 0.4031], ["O", "4i", 0.3948, 0, 0.5387], ["O", "8j", 0.0983, 0.2205, 0.8899]], "relaxed_in": "r²SCAN", "starting_structure": "a calculated one from the Open Quantum Materials Database"}, "ground_state": {"method": "r²SCAN", "program": "our DFT code", "energy_above_hull_meV_per_atom": 18, "magnetic_order": "none"}, "notes_on_the_results": {"notes": ["VASP then ran DD-RSH-CAM on three of the defect's structures and on the perfect cell, with the atoms held. Those are the states that were stable in r²SCAN or might become so, and the hybrid hasn't tested any other charge. The valence-band top is the perfect cell's highest level, moved by r²SCAN's step from its k-point to the true top, and the gap of 6.9 eV is DD-RSH-CAM's by our DFT code. DD-RSH-CAM's share of exact exchange falls from 100% at short range to 29% at long range, which is the inverse of the crystal's electronic permittivity, and is half way between at 0.3 Å.", "As the Fermi level rises through the gap, the defect's charge goes from +2 to 0. (+2/0) lies 4.29 eV above the valence-band top and 2.57 eV below the conduction-band bottom. It takes more than one electron at once (negative U), and there the charge +1 lies 0.22 eV higher. No negative state was found to be stable in the gap.", "Counting from the valence-band top, the study from r²SCAN's energies, in HSE06's gap of 5.1 eV, has (+2/0) at 2.86 eV. That puts (+2/0) 2.20 eV below HSE06's conduction-band bottom.", "At a charge of +2, its 2 nearest Ge (at first 1.88 Å away) move about 0.25 Å outwards, and its nearest Ca (at first 2.27 Å away) moves about 0.1 Å outwards. At a charge of 0, its 2 nearest Ge (at first 1.88 Å away) move by up to 0.1 Å outwards and 0.2 Å inwards, and its nearest Ca (at first 2.27 Å away) moves by under 0.05 Å on average.", "At a charge of 0, DD-RSH-CAM leaves a force of 0.9 eV/Å, net of any in the perfect cell, on an atom, so that state might gain up to some tenths of an eV by relaxing.", "No run was made at a negative charge, since the search stops where PBEsol shows no level of the defect's own for more electrons, so such a state isn't ruled out."]}, "run_times": {"this_property": ["Our DFT code, r²SCAN DFPT permittivity and Born charges with their ground state (13 atoms, 60 k-points, further k-points of its own for the field's response): 11 s on 16 vCPUs (AMD EPYC).", "Our DFT code, RPA@r²SCAN dielectric matrix at one q-point with its ground state (13 atoms, 4 k-points, 631 empty bands, 150 eV screening cutoff): 8 s on 16 vCPUs (AMD EPYC).", "Our DFT code, DD-RSH-CAM single point (13 atoms, 32 k-points): 1.7 min on 16 vCPUs (AMD EPYC 7R43).", "Our DFT code, DD-RSH-CAM's screened stand-in single point with band energies (13 atoms, 32 k-points, bands at 4 k-points): 63 s on 16 vCPUs (AMD EPYC).", "Our DFT code, r²SCAN single point (13 atoms, 60 k-points): 5 s on 4 vCPUs (Intel Xeon).", "Our DFT code, HSE06 single point with band energies (13 atoms, 32 k-points, bands at 4 k-points): 42 s on 16 vCPUs (AMD EPYC).", "Our DFT code, r²SCAN single point with band energies (13 atoms, 135 k-points, bands at 4 k-points): 11 s on 4 vCPUs (AMD EPYC).", "Our DFT code, r²SCAN DFPT Γ-point phonons, permittivity and Born charges with their ground state (13 atoms, 60 k-points, further k-points of its own for the field's response): 46 s on 4 vCPUs (Intel Xeon 6975P-C).", "pydefect, finite-size charge corrections, 10 runs: 2 to 4 s each on 4 vCPUs, summing to 27 s.", "Its runs, timed or not, include those on the perfect crystal, and the semilocal search for the defect's structures."]}}